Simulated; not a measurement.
{"formula": "Y2RhCu", "space_group": "Fm-3m", "property": "relaxed structure and formation energy", "method": {"name": "r²SCAN", "program": "dft", "known_error": "On alloys and other crystals with few anions or none in our tests, it missed measured formation enthalpies by 0.05 eV per atom and volumes by 1.5% on average. Its competing phases and elements may have used any of our builds. Put on one zero, their energies agreed within 0.13 meV per atom in nine of ten, but about one magnetic run in fifty ended in another state."}, "notes": ["A learned potential took the relaxation's first steps, and DFT finished it. No distortion of lower symmetry was looked for, except any that an order of spins or orbitals brings, so the crystal may be unstable against one.", "The hull is built from a list of measured and predicted phases of these elements, in the same method. Most of those were relaxed by a learned potential and then loosely by DFT, which in a few left the potential's cell as it was.", "In our tests the cohesive energies of 22 transition metals missed by 0.4 eV per atom on average, and a compound carries its elements' errors in proportion.", "The states at the Fermi level are averaged over about 0.1 eV.", "The formation energy is relative to hcp Y (ferromagnetic in r²SCAN, unlike the real metal; the moments lower that metal by about 40 meV per Y atom), fcc Rh and fcc Cu.", "The relaxed crystal is itself among the listed phases, one from the Materials Project."], "caution": "Some of these results are doubtful; see the notes after them.", "values": {"formation_energy_eV_per_atom": -0.553, "energy_above_hull_meV_per_atom": 31, "cohesive_energy_eV_per_atom": 4.95, "band_gap_eV": 0.0, "states_at_fermi_level_per_eV_per_atom": 0.6, "unenhanced_sommerfeld_coefficient_mJ_per_K2_per_mol_of_atoms": 1.41, "density_g_per_cm3": 7.03, "volume_Å3_per_atom": 20.33, "magnetic_order": "none", "dimensions_of_bonding": 3, "is_polar": false, "nearest_neighbours_Å": {"Y–Cu": 2.98, "Y–Rh": 2.98}, "neighbours": {"Y": "4 Rh at 2.98 Å, 4 Cu at 2.98 Å and 6 Y at 3.44 Å", "Rh": "8 Y at 2.98 Å and 6 Cu at 3.44 Å", "Cu": "8 Y at 2.98 Å and 6 Rh at 3.44 Å"}, "lowest_mixture_of_other_formulas": [{"formula": "Y5Rh3", "space_group": "P4/ncc", "share_of_atoms": 0.5, "formation_energy_eV_per_atom": -0.737, "structure_is_by_analogy": true}, {"formula": "YCu2", "space_group": "Imma", "share_of_atoms": 0.375, "formation_energy_eV_per_atom": -0.244, "structure_is_from": "the Materials Project"}, {"formula": "YRh", "space_group": "Pm-3m", "share_of_atoms": 0.125, "formation_energy_eV_per_atom": -0.874, "structure_is_from": "the Materials Project"}], "energy_above_that_mixture_meV_per_atom": 17}, "structure": {"cell": {"a": 6.878}, "sites": [["Y", "8c", 0.25, 0.25, 0.25], ["Rh", "4a", 0, 0, 0], ["Cu", "4b", 0.5, 0.5, 0.5]], "relaxed_in": "r²SCAN", "before_relaxation": {"source": "a calculated one from the Open Quantum Materials Database", "space_group": "Fm-3m", "cell": {"a": 6.902}, "sites": [["Y", "8c", 0.25, 0.25, 0.25], ["Rh", "4a", 0, 0, 0], ["Cu", "4b", 0.5, 0.5, 0.5]]}}, "notes_on_the_results": {"notes": ["The crystal lies 31 meV per atom above another structure of this formula, one from OQMD in space group P2_1/m. That structure has a formation energy of −0.583 eV per atom and 21.4 Å³ per atom, and is listed with 8 atoms in its primitive cell. On its own mesh of k-points, that structure's gap is zero in r²SCAN.", "No lower state came from starting with parallel or opposed spins."]}, "run_times": {"relaxation_and_ground_state": ["The learned potential PET-MAD, first guess at the structure, which DFT may not use (4 atoms): 36 s on 4 vCPUs (AMD EPYC).", "r²SCAN single point, 11 runs: from 5 s (4 atoms, 7×7×7 k-mesh, light settings) to 23 s (8 atoms, 216 k-points, spin-polarised, light settings) on 4 vCPUs (Intel Xeon), summing to 2.0 min.", "r²SCAN relaxation, 2 runs (4 atoms, 4 steps): 8 s (8×8×8 k-mesh) and 17 s (14×14×14 k-mesh) on 4 vCPUs (Intel Xeon).", "r²SCAN single point with band energies (4 atoms, 8×8×8 k-mesh, bands at 108 k-points): 10 s on 4 vCPUs (Intel Xeon).", "Together these used 13 vCPU-minutes."]}}